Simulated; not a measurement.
{"formula": "CuHg2BS4", "space_group": "I-4", "property": "point defect", "of": {"defect": "N on S's site"}, "method": {"name": "r²SCAN supercell at one k-point, searched from several starting structures in PBEsol, corrected for its size, and set against HSE06's band edges", "program": "VASP 6.6.1, with our DFT code for the band edges and the permittivity, and pydefect 0.10.1 for the correction", "known_error": "Twenty-four acceptors' levels were 0.26 eV from measured ones on average, and mostly too deep; formation energies were 0.5 eV off for Schottky and Frenkel pairs, nearly all in halides, and a like calculation of neutral oxygen vacancies was 0.8 eV off."}, "notes": ["Charges from +3 to −1 were calculated, in a supercell of 48 atoms whose images lie 10.1 Å apart. There, at one mean-value k-point, away from Γ, VASP relaxed 16 defect structures with PBEsol, and then, with r²SCAN, the best at each charge that the defect held. A relaxation stops, often at its first step in the second functional, once it is predicted to gain under 4 meV more in the first or 8 meV in the second, and that gain is counted. One that runs out of steps may have up to 50 meV left. The size correction (after Kumagai and Oba) uses a static permittivity of 17.2 to 19.8 by axis, from our DFT code's perturbation theory with r²SCAN. That functional gives this crystal a direct gap of only 0.44 eV, so the permittivity is a rough one, from a coarse k-mesh that avoids the points of high symmetry.", "N₂ is taken as no richer than at 1000 K and 1 bar, and all else is at 0 K.", "The remaining notes are on the crystal's structure and ground state.", "r²SCAN puts Cu's and Ag's filled d levels too high, so such a compound's gap is typically 0.6 to 1.1 eV too narrow, and can close."], "caution": "Some of these results are doubtful; see the notes after them.", "structure": {"cell": {"a": 5.493, "c": 10.195}, "sites": [["Cu", "2a", 0, 0, 0], ["Hg", "2b", 0, 0, 0.5], ["Hg", "2c", 0, 0.5, 0.25], ["B", "2d", 0, 0.5, 0.75], ["S", "8g", 0.1786, 0.2794, 0.8638]], "relaxed_in": "r²SCAN", "starting_structure": "a calculated one from the Alexandria database"}, "values": {"host_band_gap_eV": 1.25, "stable_charges": [1, -1], "transition_levels": [{"charges": "+1/-1", "above_valence_band_eV": 0.35, "below_conduction_band_eV": 0.91}], "formation_energy_with_fermi_level_at_valence_band_top_eV": {"+3": 4.5, "+1": 3.69, "-1": 4.38}, "formation_energy_with_fermi_level_in_mid_gap_eV": 3.76, "growth_for_these_energies": {"favours_the_defect": "most", "chemical_potentials_from_elements_at_0_K_eV": {"N": -2.05, "S": -0.36}, "in_equilibrium_with": ["the phases into which the crystal would decompose, in its place", "solid CuBS₂ from the Materials Project", "solid BN from the Materials Project", "solid Cu₃BS₄ from Alexandria"]}}, "ground_state": {"method": "r²SCAN", "program": "our DFT code", "energy_above_hull_meV_per_atom": 34, "magnetic_order": "none"}, "notes_on_the_results": {"notes": ["Aligned by the mean electrostatic potential, HSE06's valence-band top lies 0.59 eV below r²SCAN's, and its conduction-band bottom 0.21 eV above r²SCAN's, whose gap is 0.45 eV with the supercell's settings. These values leave out spin–orbit coupling, which hardly changes the ground state's gap. Unless it is said below, a deep level stays put while those edges move, so its depth changes by that edge's shift.", "The level (+1/−1) takes more than one electron at once (negative U), and there the charge 0 lies 0.32 eV higher by a hydrogen-like estimate.", "At a charge of −1, it has 1 B at 1.45 Å, 1 Cu at 1.94 Å and 2 Hg at 2.24 to 2.31 Å, where S had 1 B at 1.94 Å, 1 Cu at 2.29 Å and 2 Hg at 2.55 to 2.61 Å. At a charge of +1, it has 1 B at 1.49 Å, 1 Cu at 2.04 Å and 1 Hg at 2.28 Å, where S had 1 B at 1.94 Å, 1 Cu at 2.29 Å and 2 Hg at 2.55 to 2.61 Å (of which 1 Hg is now 3.83 Å away), and lies 0.8 Å off the site.", "These energies put the crystal 34 meV per atom above its competing phases of other formulas, so it is taken as level with them, which narrows the chemical potentials' range or fixes them.", "These numbers aren't settled, and are only for information. With the Fermi level at the valence-band top, the formation energy came out at 3.96 eV at a charge of +2.", "At a charge of +3, where it isn't stable, the last carriers may be the band's own, which only so small a cell holds near the defect. The level (+1/−1) lies inside r²SCAN's own valence band, and would leave the gap if it moved with that edge to HSE06's. Only the nearest neighbours are listed, so longer bonds may be left out."]}, "run_times": {"this_property": ["Our DFT code, HSE06 single point with band energies (8 atoms, 5×5×5 k-mesh, bands at 2 k-points): 1.9 min on 16 vCPUs (Intel Xeon).", "Our DFT code, r²SCAN single point with band energies (8 atoms, 128 k-points, bands at 4 k-points): 4 s on 4 vCPUs (AMD EPYC 9R45).", "Our DFT code, r²SCAN DFPT permittivity and Born charges with their ground state (8 atoms, 4×4×4 k-mesh): 3.5 min on 4 vCPUs (AMD EPYC 9R14).", "Our DFT code, r²SCAN DFPT Γ-point phonons with their ground state (8 atoms, 4×4×4 k-mesh): 15 min on 4 vCPUs (AMD EPYC 9R45).", "pydefect, finite-size charge corrections, 16 runs: 2 s each on 4 vCPUs (Intel Xeon), summing to 32 s.", "Its runs, timed or not, include those on the perfect crystal, and any on an element, but not those behind its hull of competing phases."]}}